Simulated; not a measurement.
{"title": "A matched pair for the selective deposition of Ru: Ru(dmbd)(CO)₃, with no inhibitor, on Ru(0001) and on Si₃N₄", "precursor": "Ru(dmbd)(CO)₃ [tricarbonyl(2,3-dimethylbutadiene)ruthenium]", "co-reactant": "H₂ [hydrogen]", "series": ["Selective deposition: each precursor, with no inhibitor, on two surfaces. The first is bare Ru(0001), and the second is amorphous Si₃N₄ with 4.3 NH₂ and 4.3 NH per nm²", "Selective deposition: Ru(dmbd)(CO)₃ [tricarbonyl(2,3-dimethylbutadiene)ruthenium], with no inhibitor, on two surfaces. The first is bare Ru(0001), and the second is each member in turn"], "method": "Plane-wave PAW DFT, on periodic slabs. Learned potentials quenched any glass and proposed the poses and paths, and r²SCAN+rVV10 refined the lowest, so it gives the structures, bond lengths and charges. The other functionals' energies are single points on those structures, with hybrids only where the slab has a gap. A lower pose or path may exist, and only a few sorts of first reaction were searched.", "known_errors": "Such calculations failed our test of whether they predict a measured selectivity. A kinetic rule, which we fixed beforehand, turned their energies into a call of growth on one surface, on the other, or with no selectivity. It was right for 22 of 50 published cases (44%), where always saying “no selectivity” is right for 25. Of the 25 selective cases it got 6 and had 3 backwards, and it called 9 of the other 25 selective. Where all the functionals agreed it was right for 19 of 38. On 24 further cases it got 11, as does that same guess. This tests the slabs, the energies and that rule together, and says nothing of any one energy's accuracy. The simpler comparisons of rates that are given here weren't tested themselves, and neither they nor the methods' agreement should be read as a forecast of whether or where a film grows. Each surface is one small, ideal patch, which is taken to stay as it is. A rate is that of the most reactive site that was found, however scarce, so a face with few such sites can seem as reactive as one with many. Steps, grain boundaries, dirt, later reactions, the precursor's decomposition in the gas and the growth of nuclei are left out, so a ratio of first steps' rates isn't a film's selectivity. This method's transition states missed our check against measurements: r²SCAN+rVV10 put 18 of 19, mostly of small molecules on silicon and metals, lower against the gas than experiments do, and was off by 0.38 eV on average (76% of their mean size, or 3.7 decades in a rate at 250 °C), and rev-vdW-DF2 by 0.30 eV (59%). A second check judged r²SCAN+rVV10's mean errors by pass marks that we fixed beforehand. Its measurements are mostly of small molecules, and its desorptions mostly of weakly bound ones, near 200 K. The 55 free-energy barriers to desorption from metals were 22% off, mostly too high, which passes, but is no better than guessing one value for all (rev-vdW-DF2 was 30% off, mostly too low, and misses). Without Au and Ag r²SCAN+rVV10's error is 32%, which would miss. The 31 on bare oxides and graphite were 18% off, which passes (rev-vdW-DF2 was 29% off, and misses). The 20 prefactors of desorption were 1.5 decades off, mostly too high, which only just passes, but is no better than guessing one value for all. The 16 free-energy barriers to a first reaction on metals were 26% off, mostly too low, which misses (rev-vdW-DF2 was 26% off, mostly too low, and misses). The 14 free-energy barriers to a layer's decomposition on metals were 51% off, mostly too high, which misses, and is no better than guessing one value for all (rev-vdW-DF2 was 50% off, and misses). The worst was four times too high, in a perfect layer that left its fragments no free site, and 3 more layers gave no value. The 10 chances that a precursor reacts at a collision were 4.2 decades off, too high in 8, which misses, and is no better than guessing one value for all (rev-vdW-DF2 was 4.0 decades off, too high in 8, and misses). About half of those references are our estimates from the dose that saturates a face, whereas the calculation is for its best site. The 12 chances that H₂ or CH₄ reacts at a collision with a metal were 1.6 decades off, too high in 12, which passes (rev-vdW-DF2 was 1.0 decades off, too high in 10, and passes). The 43 full layers' densities were 27% off, which misses. On metals the outcome was right for 42 of 43 molecules that react on heating, and 18 of 27 that leave whole, which misses. Another 5 of its slowest cases hadn't ended. No rate was checked for a precursor of Mo, Ru or Hf, on a native oxide, or for any precursor on a layer. The Si₃N₄ slab isn't in its lowest form. The values here count from the slab as it was prepared, unless they say otherwise.", "definitions": "Energies are electronic ones, in eV, with no zero-point term. A binding energy, a top and a reaction energy count from the surface and the molecule apart, and are negative where they lie lower. A reaction's top is its highest saddle, or what stands in for one, and its products may lie higher still. Its barrier is that top above the whole molecule's bound state, as it's given. No barrier was searched between that state and the gas or a path's start, so the desorption barrier is taken as the binding's size. A reaction's values are those of the site where its path was followed, and its product may lie lower at another. A table of the fastest reaction's rates takes each method's own fastest at each temperature. A star marks what is bound to the surface, and ·H a molecule or ligand that has taken up a hydrogen.", "rates": {"about": "Rates are by transition-state theory, from each named method's energies on r²SCAN+rVV10's structures, with a value for each temperature. The spread is the range of the methods' logarithms. rev-vdW-DF2 and optB88-vdW are close kin, so their agreement shows little. Gases are ideal, with their translation, rigid rotation, symmetry number and spin. Calculated vibrations are r²SCAN+rVV10's harmonic ones, of the whole molecule and of the surface's light atoms that it engages. A small imaginary one counts as real, and any under 50 cm⁻¹ is raised to that. Estimated vibrations come from a rule of ours, which turns a gas's rigid motions into soft vibrations and is fitted to calculated ones, so their prefactors are only typical ones. On 919 calculated states, most of them outside that fit, it misses the free energy's thermal part by 12% on average (about 13-fold in a rate at 280 °C), and by far more with bulky ligands, so it's shifted to match a like calculated state where there is one. Every site is taken to cover 0.2 nm², to match the calculated one, to ignore its neighbours and to trap each molecule that strikes it while it's empty. Desorption follows from that by detailed balance. “At once” marks a constant over kT/h, about 10¹³ s⁻¹, where this theory fails and no spread is given. A reaction's rate is how fast an unreacted site is converted for good, if that were its only reaction. A product can fall back until its by-product leaves, or until a further step uses it up, which is assumed to take a second. Only the time that a site spends unreacted is counted, so a rate can exceed that step's. A reaction with no barrier, whose product lies below the bound molecule, is taken straight from the gas, with no wait as that molecule, so its rate is an upper limit. An H atom that splits off an arriving molecule on a metal is assumed not to return. The rate includes the wait for a molecule, so it can't exceed the collisions, and methods that all reach that limit may still differ on the barrier. Tunnelling, other conformers and a weakly bound molecule's free gliding are left out, so the spread isn't the whole error. These are single steps on an ideal face, and not rates of growth.", "celsius": [150, 250, 350], "pressures_Pa": {"co-reactant": 100}}, "surfaces": {"Ru(0001)": {"is": "bare Ru(0001)", "work_function_eV": {"r²SCAN+rVV10": 5.15}}, "Si₃N₄": {"is": "amorphous Si₃N₄ with 4.3 NH₂ and 4.3 NH per nm²", "note": "This is one patch of 1.2 nm² of one glass, whose sites differ from each other and from other patches'. Its top has tetrahedra that share an edge, which may be unusually reactive.", "slab's_band_edges_from_the_vacuum_eV": {"r²SCAN+rVV10": {"highest_filled": -4.53, "lowest_empty": -0.76}, "HSE06-D3(BJ)": {"highest_filled": -5.15, "lowest_empty": -0.75}}}}, "precursor_on_the_clean_surfaces": {"Ru(0001)": {"cell": "1.01 nm², 64 atoms before the gas, 3×3 k-points and 540 eV", "whole_molecule": {"held_by": "9 bonds between its C and the face's Ru, 3 bonds between its O and the face's Ru and 3 bonds between its Ru and the face's Ru", "shortest_distances_Å": {"its C to the face's Ru": 2.13, "its O to the face's Ru": 2.13, "its Ru to the face's Ru": 2.76}, "its_most_stretched_bond": "C–O, by 9%", "bader_charge_of_the_bound_molecule_e": -1.48, "binding_energy_eV": {"r²SCAN+rVV10": -4.14, "rev-vdW-DF2": -3.49, "optB88-vdW": -3.22, "spread": "0.92 eV (22%)"}, "vibrations": "calculated", "desorption": {"log10_prefactor_per_second_at_250_C": 20.8, "log10_rate_constant_per_second": {"r²SCAN+rVV10": [-28.4, -19.0, -12.6], "rev-vdW-DF2": [-20.7, -12.7, -7.4], "optB88-vdW": [-17.4, -10.1, -5.1], "spread": [11.0, 8.9, 7.5]}}}, "fastest_reaction_by_r²SCAN+rVV10_at_250_C": {"equation": "Ru(dmbd)(CO)₃ → Ru(dmbd)(CO)₂* + CO*", "doubts": ["Some of these results are doubtful; see the notes after them."], "sort": "scission of its Ru–CO bond", "bader_charge_of_the_gas's_atoms_at_its_end_e": -1.04, "vibrations": "calculated", "notes_on_the_results": {"doubts": ["No barrier was found on the path to its product, so its rate is an upper limit.", "Its reaction energy is that of a lower form of the product, to which no way was calculated."]}}, "other_reactions": [{"equation": "Ru(dmbd)(CO)₃ → C₉H₉O₃Ru* + H*, by C–H scission", "doubts": ["Some of these results are doubtful; see the notes after them."], "notes_on_the_results": {"doubts": ["In its product's settled form a further bond (Ru–C) is 43% longer than in the gas, and so has all but parted.", "Its reaction energy is that of a lower form of the product, to which no way was calculated."]}}]}, "Si₃N₄": {"cell": "1.16 nm², 105 atoms before the gas, 1×1 k-points and 540 eV", "doubts": ["Some of these results are doubtful; see the notes after them."], "whole_molecule": {"held_by": "no bond or hydrogen bond, going by distances", "shortest_distances_Å": {"its C to the face's H": 2.4}, "bader_charge_of_the_bound_molecule_e": -0.02, "binding_energy_eV": {"r²SCAN+rVV10": -0.78, "rev-vdW-DF2": -0.67, "optB88-vdW": -0.92, "HSE06-D3(BJ)": -0.88, "ωB97M-V": -0.84, "spread": "0.25 eV (32%)"}, "vibrations": "calculated", "desorption": {"log10_prefactor_per_second_at_250_C": 17.9, "log10_rate_constant_per_second": {"r²SCAN+rVV10": [9.8, 11.4, 12.4], "rev-vdW-DF2": [11.2, 12.5, "at once"], "optB88-vdW": [8.2, 10.1, 11.3], "HSE06-D3(BJ)": [8.6, 10.4, 11.6], "ωB97M-V": [9.1, 10.8, 11.9], "spread": [3.0, 2.4, null]}}}, "fastest_reaction_by_r²SCAN+rVV10_at_250_C": {"equation": "Ru(dmbd)(CO)₃ → Ru(dmbd)(CO)₂* + CO", "sort": "loss of its CO to the gas", "lengths_at_its_top_Å": {"Ru–C, parting": 1.86, "Ru–N, forming": 2.95}, "barrier_eV": {"rev-vdW-DF2": 1.71, "optB88-vdW": 1.68, "HSE06-D3(BJ)": 1.92, "ωB97M-V": 2.08}, "reaction_energy_with_the_by_product_in_the_gas_eV": {"r²SCAN+rVV10": 0.2, "rev-vdW-DF2": 0.27, "optB88-vdW": 0.02, "HSE06-D3(BJ)": 0.03, "ωB97M-V": -0.07, "spread": "0.34 eV (170%)"}, "desorption_barrier_of_the_by_product_eV": {"r²SCAN+rVV10": 0.16, "rev-vdW-DF2": 0.13, "optB88-vdW": 0.21, "HSE06-D3(BJ)": 0.18, "ωB97M-V": 0.16, "spread": "0.08 eV (50%)"}, "vibrations": "calculated", "log10_prefactor_per_second_at_250_C": 13.6}, "other_reactions": [{"equation": "Ru(dmbd)(CO)₃ → RuC₉H₁₀O₃(NH₂)*, with what it took from the face in brackets"}, {"equation": "N–H* + Ru(dmbd)(CO)₃ → N–Ru(CO)₃(dmbd·H)*", "notes_on_the_results": {"doubts": ["At 250 °C its product mostly falls back.", "A path with a saddle 0.88 eV lower was passed over, for its poorer product or its other stages."]}}], "notes_on_the_results": {"doubts": ["D3's coefficients for Ru switch near these structures, by a step of about 0.09 eV for each such atom, so HSE06-D3(BJ)'s values are less sure."]}}}, "co_reactant_on_the_clean_surface": {"Ru(0001)": {"cell": "1.01 nm², 64 atoms before the gas, 3×3 k-points and 510 eV", "doubts": ["Some of these results are doubtful; see the notes after them."], "whole_molecule": {"held_by": "2 bonds between its H and the face's Ru", "shortest_distances_Å": {"its H to the face's Ru": 1.7}, "its_most_stretched_bond": "H–H, by 28%", "bader_charge_of_the_bound_molecule_e": -0.07, "binding_energy_eV": {"r²SCAN+rVV10": -0.68, "rev-vdW-DF2": -0.51, "optB88-vdW": -0.43, "spread": "0.25 eV (37%)"}, "vibrations": "calculated", "desorption": {"log10_prefactor_per_second_at_250_C": 14.7, "log10_rate_constant_per_second": {"r²SCAN+rVV10": [7.1, 8.5, 9.5], "rev-vdW-DF2": [9.1, 10.2, 10.9], "optB88-vdW": [10.1, 11.0, 11.6], "spread": [3.0, 2.5, 2.1]}}}, "fastest_reaction_by_r²SCAN+rVV10_at_250_C": {"equation": "H₂ → H* + H*", "doubts": ["Some of these results are doubtful; see the notes after them."], "sort": "scission of its H–H bond", "lengths_at_its_top_Å": {"H–H, parting": 1.17}, "bader_charge_of_the_gas's_atoms_at_its_end_e": -0.56, "barrier_eV": {"r²SCAN+rVV10": 0.02, "rev-vdW-DF2": 0.03, "optB88-vdW": 0.04, "spread": "0.02 eV"}, "top_eV": {"r²SCAN+rVV10": -0.66, "rev-vdW-DF2": -0.48, "optB88-vdW": -0.38, "spread": "0.28 eV (42%)"}, "reaction_energy_eV": {"r²SCAN+rVV10": -1.38, "rev-vdW-DF2": -1.17, "optB88-vdW": -1.04, "spread": "0.34 eV (25%)"}, "vibrations": "calculated", "notes_on_the_results": {"doubts": ["By r²SCAN+rVV10 at 250 °C its H could return within a second, so its rate holds only if that H is carried off."]}}, "log10_rate_of_the_fastest_reaction_per_site_per_second": {"r²SCAN+rVV10": [6.3, 6.2, 6.2], "rev-vdW-DF2": [6.3, 6.2, 6.2], "optB88-vdW": [6.3, 6.2, 6.2], "spread": [0.0, 0.0, 0.0]}, "notes_on_the_results": {"doubts": ["The bound molecule has a bond far longer than in the gas (H–H, by 28%), so it's only loosely called whole."]}}}, "co_reactant_on_what_the_precursor_leaves_at_250_C": {"Si₃N₄": {"cell": "1.16 nm², 126 atoms before the gas, 1×1 k-points and 540 eV", "whole_molecule": {"held_by": "no bond or hydrogen bond, going by distances", "shortest_distances_Å": {"its H to the face's Si": 3.06}, "bader_charge_of_the_bound_molecule_e": -0.01, "binding_energy_eV": {"r²SCAN+rVV10": -0.08, "rev-vdW-DF2": -0.08, "optB88-vdW": -0.11, "HSE06-D3(BJ)": -0.09, "ωB97M-V": -0.1, "spread": "0.03 eV"}, "vibrations": "calculated", "desorption": {"log10_rate_constant_per_second": {"r²SCAN+rVV10": ["at once", "at once", "at once"], "rev-vdW-DF2": ["at once", "at once", "at once"], "optB88-vdW": [13.0, 13.0], "HSE06-D3(BJ)": ["at once", "at once", 13.1], "ωB97M-V": ["at once", "at once", 13.0]}}}, "fastest_reaction_by_r²SCAN+rVV10_at_250_C": {"equation": "Ru(dmbd)(CO)₂* + H₂ → Ru(dmbd)(CO)₂(H₂), which leaves the face", "sort": "displacement of the whole fragment from the face", "lengths_at_its_top_Å": {"Ru–N, parting": 3.33, "Ru–H, forming": 2.25}, "barrier_eV": {"r²SCAN+rVV10": 1.05, "rev-vdW-DF2": 1.06, "optB88-vdW": 1.07, "HSE06-D3(BJ)": 1.1, "ωB97M-V": 1.08, "spread": "0.05 eV (5%)"}, "top_eV": {"r²SCAN+rVV10": 0.97, "rev-vdW-DF2": 0.98, "optB88-vdW": 0.97, "ωB97M-V": 0.98}, "reaction_energy_with_the_by_product_in_the_gas_eV": {"rev-vdW-DF2": 0.97, "optB88-vdW": 1.25, "HSE06-D3(BJ)": 1.04, "ωB97M-V": 0.95}, "desorption_barrier_of_the_by_product_eV": {"r²SCAN+rVV10": 0.66, "rev-vdW-DF2": 0.56, "optB88-vdW": 0.78, "HSE06-D3(BJ)": 0.75, "ωB97M-V": 0.71, "spread": "0.22 eV (33%)"}, "vibrations": "calculated", "log10_prefactor_per_second_at_250_C": 13.1}, "log10_rate_of_the_fastest_reaction_per_site_per_second": {"r²SCAN+rVV10": [-6.3, -3.9, -2.3], "rev-vdW-DF2": [-6.4, -4.0, -2.4], "optB88-vdW": [-6.2, -3.9, -2.3], "HSE06-D3(BJ)": [-5.9, -4.2, -2.5], "ωB97M-V": [-6.3, -4.0, -2.4], "spread": [0.5, 0.3, 0.2]}, "other_reactions": [{"equation": "Ru(dmbd)(CO)₂* + H₂ → RuH(CO)₂(dmbd·H)*", "doubts": ["Some of these results are doubtful; see the notes after them."], "r²SCAN+rVV10": {"reaction_energy_eV": -0.6}, "notes_on_the_results": {"doubts": ["A stretch of its way has no located saddle, and a higher one may lie there.", "Its reaction energy is that of a lower form of the product, to which no way was calculated."]}}, {"equation": "Ru(dmbd)(CO)₂* + H₂ → Ru(dmbd)(CO)(H₂)* + CO, with the co-reactant's H–H bond parted", "r²SCAN+rVV10": {"top_eV": 1.96, "reaction_energy_with_the_by_product_in_the_gas_eV": 1.37}}]}}, "comparison": {"about": "These are calculated steps on ideal slabs, and no forecast of whether or where a film grows, even where the methods agree. A rule that we built on such steps called 22 of 50 published cases of selective deposition rightly (44%), where always saying “no selectivity” gets 25. What follows comes from the same states as the rates above. The precursor's uptake is how often an empty site gains it for at least a second. Where the bound molecule stays that long, every collision is assumed to count, less any that a calculated saddle before that state turns back. Otherwise it's the collisions times the chance of its likeliest reaction that leaves its central atom there. It has a range where a product can fall back or carry that atom off, or where the whole molecule, if it ignored its neighbours, would fill most sites but leaves within a second, as the further step that uses that state up takes a second or no time. Where r²SCAN+rVV10 has a by-product leave within that second, its calculated exit is the further step, and gives no range.", "log10_of_the_precursor's_uptake_on_Ru(0001)_over_that_on_Si₃N₄": {"rev-vdW-DF2": [17.5, 15.0, 13.3], "optB88-vdW": [14.2, 12.3, 11.0]}, "at_250_C": "By r²SCAN+rVV10, on Ru(0001) the precursor binds by 4.1 eV and stays, and is assumed to be taken up at every collision, which is an upper limit, as any barrier on its way in is left out. On Si₃N₄ the precursor is taken up by reacting (Ru(dmbd)(CO)₃ → Ru(dmbd)(CO)₂* + CO), at under 10^-10 s⁻¹. Its calculated uptake is at least tenfold faster on Ru(0001) by all 3 methods."}}